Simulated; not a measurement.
{"formula": "Sr2P7Br", "space_group": "P2_13", "property": "large polarons", "method": {"name": "r²SCAN, by Fröhlich's model and Feynman's solution of it, from the band masses, the Born charges and the vibrations at Γ", "program": "dft", "known_error": "In our tests on six simple semiconductors and halides, the electrons' coupling lay within 20% of the value that follows from measurements in five (listed by Devreese, arXiv:cond-mat/0004497) and was half of it in CuCl (whose measured phonon we took from memory), and holes, edges of d or f bands and compounds of Pb, Bi or Po weren't tested."}, "notes": ["Spin–orbit coupling is left out. Where an edge is made of the levels of Br, other than s levels, it can change that carrier's mass severalfold, and the other values change with the mass.", "Masses are in electron masses, at the polar phonons' energy from each band edge, and α is the Fröhlich coupling. The model leaves out short-range forces, which can trap a carrier whatever its α.", "Here k is in the reciprocal vectors of the cell that is given.", "The remaining notes are on the crystal's structure and ground state.", "The gap in r²SCAN is typically 20 to 30% too narrow, by our tests."], "caution": "Some of these results are doubtful; see the notes after them.", "structure": {"cell": {"a": 9.892}, "sites": [["Sr", "4a", 0.087, 0.087, 0.087], ["Sr", "4a", 0.3516, 0.3516, 0.3516], ["P", "4a", 0.5356, 0.5356, 0.5356], ["P", "12b", 0.0572, 0.3819, 0.2175], ["P", "12b", 0.1119, 0.77, 0.2021], ["Br", "4a", 0.9039, 0.9039, 0.9039]], "relaxed_in": "r²SCAN", "starting_structure": "a calculated one from the Materials Project"}, "values": {"electron_frohlich_coupling": null, "electron_polaron_binding_meV": null, "electron_polaron_mass_m_e": null, "hole_frohlich_coupling": null, "hole_polaron_binding_meV": null, "hole_polaron_mass_m_e": null, "mean_longitudinal_polar_phonon_meV": null}, "ground_state": {"method": "r²SCAN", "program": "dft", "energy_above_hull_meV_per_atom": 0, "magnetic_order": "none"}, "notes_on_the_results": {"notes": ["A polar vibration is so soft that the coupling depends on small errors in the forces. The lowest polar one lies at 29 cm⁻¹, and its kinetic energy is 54% Sr and 41% Br. Adding (2.5 meV)² to the square of each vibration's energy changes the coupling by more than our limit of 8%.", "ε∞ is 6.12 and ε₀ is 24.1, and 1/ε∞ − 1/ε₀, as a mean over directions, is 0.122. The longitudinal polar modes that screen most lie between 5 and 20 meV. One mean stands for them only roughly. Of all this, only ε∞ counts as a value.", "Electrons, at Γ: the conductivity mass is 2.5, and α uses ⟨√m⟩² = 2.5. Summed over the polar modes, α is 7.20, and with a mean phonon of 11 meV the length √(ħ/2mω) is 11.8 Å. The polaron is bound by 91.5 meV, and its mass is 43. The polaron's binding and mass are unsure, since so strongly coupled a carrier may well trap itself and hop, which a large polaron's model doesn't describe. None of these numbers for the electrons counts as a value, since they rest on that soft vibration.", "Holes, at a point near k = (0.22, 0.11, 0.11): the conductivity mass is 3.3, and α uses ⟨√m⟩² = 4.4. Summed over the polar modes, α is 9.47, and with a mean phonon of 11 meV the length √(ħ/2mω) is 9.0 Å. The polaron is bound by 135 meV, and its mass is 2100. With the band's anisotropy, the coupling is taken to add to the polaron's mass as α = 14.19 would in a round band. By direction and band, the masses run from about 1.1 to 9.0 or more, so one mass stands for them only roughly. The polaron's binding and mass are unsure, since so strongly coupled a carrier may well trap itself and hop, which a large polaron's model doesn't describe. None of these numbers for the holes counts as a value, since they rest on that soft vibration.", "The lowest vibration at Γ, at 19 cm⁻¹, is too near zero to tell whether the crystal would distort."]}, "run_times": {"this_property": ["r²SCAN DFPT Γ-point phonons, permittivity and Born charges with their ground state (40 atoms, 3×3×3 k-mesh, further k-points of its own for the field's response): 6.8 min on 16 vCPUs (Intel Xeon).", "r²SCAN DFPT Γ-point phonons with their ground state (40 atoms, 54 k-points): 9.2 min on 16 vCPUs (Intel Xeon).", "r²SCAN single point with band energies, 2 runs (40 atoms, 3×3×3 k-mesh): 2.7 min (bands at 56 k-points) and 10 min (bands at 393 k-points) on 16 vCPUs (Intel Xeon).", "r²SCAN single point with band energies (40 atoms, 3×3×3 k-mesh, bands at 1 k-point): 49 s on 4 vCPUs (Intel Xeon).", "Together these used 7.8 vCPU-hours."]}}